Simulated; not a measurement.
{"formula": "RbBS2", "space_group": "R-3c", "property": "large polarons", "method": {"name": "r²SCAN+rVV10, by Fröhlich's model and Feynman's solution of it, from the band masses, the Born charges and the vibrations at Γ, with the response to a field in r²SCAN", "program": "dft", "known_error": "In our tests on six simple semiconductors and halides, the electrons' coupling lay within 20% of the value that follows from measurements in five (listed by Devreese, arXiv:cond-mat/0004497) and was half of it in CuCl (whose measured phonon we took from memory), and holes, edges of d or f bands and compounds of Pb, Bi or Po weren't tested."}, "notes": ["Masses are in electron masses, at the polar phonons' energy from each band edge, and α is the Fröhlich coupling. The model leaves out short-range forces, which can trap a carrier whatever its α.", "The remaining notes are on the crystal's structure and ground state.", "The gap in r²SCAN+rVV10 is typically 20 to 30% too narrow, by our tests."], "caution": "Some of these results are doubtful; see the notes after them.", "structure": {"cell": {"a": 15.908, "c": 8.702}, "sites": [["Rb", "18e", 0.4472, 0, 0.25], ["B", "18e", 0.1132, 0, 0.25], ["S", "18e", 0.2246, 0, 0.25], ["S", "18e", 0.8828, 0, 0.25]], "relaxed_in": "r²SCAN+rVV10", "starting_structure": "a measured one from the Crystallography Open Database"}, "values": {"electron_frohlich_coupling": null, "electron_polaron_binding_meV": null, "electron_polaron_mass_m_e": null, "hole_frohlich_coupling": null, "hole_polaron_binding_meV": null, "hole_polaron_mass_m_e": null, "mean_longitudinal_polar_phonon_meV": null}, "ground_state": {"method": "r²SCAN+rVV10", "program": "dft", "energy_above_hull_meV_per_atom": 0, "magnetic_order": "none"}, "notes_on_the_results": {"notes": ["A polar vibration is so soft that the coupling depends on small errors in the forces. The lowest polar one lies at 31 cm⁻¹, and its kinetic energy is 56% Rb and 40% S. Adding (2.5 meV)² to the square of each vibration's energy changes the coupling by more than our limit of 8%.", "ε∞ is 3.32 and ε₀ is 5.74, and 1/ε∞ − 1/ε₀, as a mean over directions, is 0.129. The longitudinal polar modes that screen most lie between 7 and 114 meV. One mean stands for them only roughly. Of all this, only ε∞ counts as a value.", "Electrons, at Γ: the conductivity mass is 3.1, and α uses ⟨√m⟩² = 3.3, over 2 bands. Summed over the polar modes, α is 6.94, and with a mean phonon of 19 meV the length √(ħ/2mω) is 7.7 Å. The polaron is bound by 154 meV, and its mass is 100. With the band's anisotropy, the coupling is taken to add to the polaron's mass as α = 8.05 would in a round band. The bands' mixing, which is left out, would make the polaron heavier. By direction and band, the masses run from about 0.73 to 15 or more, so one mass stands for them only roughly. The polaron's binding and mass are unsure, since so strongly coupled a carrier may well trap itself and hop, which a large polaron's model doesn't describe. None of these numbers for the electrons counts as a value, since they rest on that soft vibration.", "Holes, at Γ: the conductivity mass is 1.3, and α uses ⟨√m⟩² = 1.5. Summed over the polar modes, α is 4.90, and with a mean phonon of 18 meV the length √(ħ/2mω) is 12.0 Å. The polaron is bound by 95.7 meV, and its mass is 5.9. By direction and band, the masses run from about 0.96 to 4.7 or more, so one mass stands for them only roughly. None of these numbers for the holes counts as a value, since they rest on that soft vibration.", "The lowest vibration at Γ, at 21 cm⁻¹, is too near zero to tell whether the crystal would distort."]}, "run_times": {"this_property": ["r²SCAN+rVV10 finite-difference Γ-point phonons with their ground state (24 atoms, 3×3×3 k-mesh): 88 s on 16 vCPUs (AMD EPYC).", "r²SCAN DFPT permittivity and Born charges with their ground state (24 atoms, 3×3×3 k-mesh, further k-points of its own for the field's response): 43 s on 16 vCPUs (Intel Xeon).", "r²SCAN+rVV10 single point with band energies, 2 runs (24 atoms, 3×3×3 k-mesh): 6 s (bands at 6 k-points) and 14 s (bands at 56 k-points) on 16 vCPUs (AMD EPYC).", "Together these used 40 vCPU-minutes."]}}